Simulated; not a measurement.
{"formula": "KBiMgF6", "space_group": "P-31c", "property": "effective masses", "method": {"name": "r²SCAN without spin–orbit coupling or phonons, as the bare bands' conductivity masses, averaged over each edge's carriers at 300 K", "program": "The DFT code and BoltzTraP2 26.3.1"}, "notes": ["A carrier's mass is the harmonic mean over directions.", "The distance to the next band is the least at one k-point, among the states within 0.1 eV of the edge.", "Spin–orbit coupling on its heavy atoms can change the masses markedly.", "Spin–orbit coupling splits a degenerate valence top, and can make the holes' density-of-states mass lighter.", "Values are capped at 50 mₑ. A heavier mass is only rough, and the interpolation's noise can make it far too light.", "Coordinates of k are in the reciprocal axes of the conventional cell.", "The remaining notes are on the crystal's structure and ground state.", "Without spin–orbit coupling, the gap in r²SCAN of a compound of Pb, Bi or Po can be far wider than the real one, as it is in PbTe and Bi₂Te₃.", "With spin–orbit coupling a gap in r²SCAN is usually too narrow, so it needn't be nearer the real one than the gap without."], "caution": "Some of these results are doubtful; see the notes after them.", "structure": {"cell": {"a": 5.787, "c": 10.696}, "sites": [["K", "2b", 0, 0, 0], ["Bi", "2c", "1/3", "2/3", 0.25], ["Mg", "2d", "2/3", "1/3", 0.25], ["F", "12i", 0.0348, 0.3903, 0.6466]], "relaxed_in": "r²SCAN", "starting_structure": "a calculated one from the Alexandria database"}, "values": {"electron_mass_mₑ": 1.5, "electron_masses_by_direction_mₑ": {"in the ab plane": 1.4, "along c": 1.6}, "electron_density_of_states_mass_mₑ": 1.4, "effective_density_of_conduction_states_at_300_K_per_cm3": 4.3e+19, "conduction_bottom_at": "Γ", "distance_to_the_next_conduction_band_eV": 0.23, "hole_mass_mₑ": 11, "hole_masses_by_direction_mₑ": {"in the ab plane": 7.3, "along c": "over 50"}, "hole_density_of_states_mass_mₑ": 23, "effective_density_of_valence_states_at_300_K_per_cm3": 2.7e+21, "valence_top_at": "near k = (0.32, 0.32, 0.22)", "distance_to_the_next_valence_band_eV": 0.0}, "ground_state": {"method": "r²SCAN", "program": "dft", "energy_above_hull_meV_per_atom": 101, "magnetic_order": "none"}, "notes_on_the_results": {"notes": ["Holes, whose edge lies at a point near k = (0.32, 0.32, 0.22): 7.31 mₑ in the ab plane and 490 along c, with a harmonic mean of 10.9. Their density-of-states mass, with all bands and valleys, is 22.9 mₑ. Two bands meet at the edge, to within 5 meV."], "on_the_method": {"known_error": "We have no test on bands as narrow as its holes', whose masses depend strongly on the functional, and whose real carriers often hop as small polarons."}}, "run_times": {"this_property": ["r²SCAN single point with band energies, 3 runs (18 atoms, 48 k-points): from 11 s (bands at 1 k-point) to 21 s (bands at 26 k-points) on 4 vCPUs (Intel Xeon), summing to 51 s.", "r²SCAN single point with band energies, 4 runs (18 atoms, 48 k-points): from 6 s (bands at 40 k-points) to 17 s (bands at 320 k-points) on 16 vCPUs (Intel Xeon), summing to 52 s.", "BoltzTraP2, band interpolation and Boltzmann transport (18 atoms, 4 bands, 225 irreducible k-points): 11 s on 4 vCPUs (Intel Xeon).", "Together these used 18 vCPU-minutes."]}}